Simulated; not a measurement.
{"series": "Knocking Hf, kicked with one shared ligand, off a rearranged form of bare monoclinic HfO₂(001), along the normal, after a modification (3 in the cell, or 2.8 per nm²)", "what_changes": "the modifier, and with it the site", "about": "These values are gathered from the members' own records, and the series may have further members that aren't given here. A pair of members is compared in the methods that have both. The methods disagree on it if two put it in opposite orders, each by more than any stated margin, and it's otherwise too close to tell if one is within that margin. Signs are counted likewise. A percentage is null where the mean size is within the margin. Agreement between methods doesn't show that they're right.", "quantities": [{"quantity": "the least kick that takes it off, in eV", "methods_and_checks": ["Molecular dynamics in r²SCAN in VASP, on few k-points, with each threshold found to within 3%. Where surfaces are compared, each has one site, chosen for its few bonds to the host, and beside a foreign atom if any is. It needn't be the easiest site. A group's atoms all get the same velocity, and the threshold for a recoil of just one of them could be quite different. A sample was searched again in other functionals. Three thresholds in r²SCAN were checked against electron-beam damage. A threshold's largest part is the energy to free an atom, which was checked by 24 elements' cohesive energies, without zero-point or spin–orbit terms. In r²SCAN those are a mean of 0.36 eV (6%) off, and the differences between elements 0.51 eV (25%), of which 94% have the right sign. The three thresholds meet the marks that were set beforehand, and those differences miss theirs, of 20%. Neither check has a surface of this sort, so it's unchecked."], "members": [{"member": "O replaced by 2 Cl: HfCl from atom 87, with 6 bonds to Cl, Hf and O", "note": "HfCl₂O leaves. Its own record lists doubts.", "r²SCAN": 16.9}, {"member": "O replaced by 2 F: HfF from atom 82, with 7 bonds to F, Hf and O", "note": "HfF₃ leaves. Its own record lists doubts.", "r²SCAN": 35.0}, {"member": "O replaced by S: HfS from atom 87, with 6 bonds to Hf, O and S", "note": "HfOS leaves. After a weaker kick it comes back while moving fast sideways, and might then bounce off. Its own record lists doubts.", "r²SCAN": 17.6}]}, {"quantity": "the frozen removal energy, in eV", "methods_and_checks": ["In VASP, on few k-points. The energy to take the kicked atoms far away with every atom frozen, theirs and the slab's, as single points on the r²SCAN structure. The slab and the free atoms are each neutral, and each the lowest that a few starting spins led to. The other methods start from r²SCAN's electronic states, and only rVV10 has long-range dispersion. Nothing relaxes, so it's more than a desorption energy. It can't be measured."], "members": [{"member": "O replaced by 2 Cl: HfCl from atom 87, with 6 bonds to Cl, Hf and O", "note": "Its own record lists doubts.", "r²SCAN": 20.96, "r²SCAN+rVV10": 21.45, "PBEsol": 20.68, "RPBE": 18.31, "HSE06": 20.94}, {"member": "O replaced by 2 F: HfF from atom 82, with 7 bonds to F, Hf and O", "note": "Its own record lists doubts.", "r²SCAN": 21.83, "r²SCAN+rVV10": 22.24, "PBEsol": 21.39, "RPBE": 18.77, "HSE06": 21.87}, {"member": "O replaced by S: HfS from atom 87, with 6 bonds to Hf, O and S", "note": "Its own record lists doubts.", "r²SCAN": 19.49, "r²SCAN+rVV10": 19.97, "PBEsol": 19.01, "RPBE": 16.83, "HSE06": 19.53}], "agreement": {"margin": 0.1, "all methods": {"on_each_member's_sign": {"agree": 3, "disagree": 0}, "on_each_pair's_order": {"agree": 3, "disagree": 0}}, "r²SCAN+rVV10 against r²SCAN": {"on_each_member's_sign": {"agree": 3, "disagree": 0}, "on_each_pair's_order": {"agree": 3, "disagree": 0}, "mean_difference": 0.46, "mean_absolute_difference_as_percent_of_the_mean_size": 2.2, "mean_absolute_difference_in_changes_between_members_as_percent_of_their_mean_size": 3.4}, "PBEsol against r²SCAN": {"on_each_member's_sign": {"agree": 3, "disagree": 0}, "on_each_pair's_order": {"agree": 3, "disagree": 0}, "mean_difference": -0.4, "mean_absolute_difference_as_percent_of_the_mean_size": 1.9, "mean_absolute_difference_in_changes_between_members_as_percent_of_their_mean_size": 8.5}, "RPBE against r²SCAN": {"on_each_member's_sign": {"agree": 3, "disagree": 0}, "on_each_pair's_order": {"agree": 3, "disagree": 0}, "mean_difference": -2.79, "mean_absolute_difference_as_percent_of_the_mean_size": 13.4, "mean_absolute_difference_in_changes_between_members_as_percent_of_their_mean_size": 17.5}, "HSE06 against r²SCAN": {"on_each_member's_sign": {"agree": 3, "disagree": 0}, "on_each_pair's_order": {"agree": 3, "disagree": 0}, "mean_difference": 0.02, "mean_absolute_difference_as_percent_of_the_mean_size": 0.2, "mean_absolute_difference_in_changes_between_members_as_percent_of_their_mean_size": 2.6}}}]}